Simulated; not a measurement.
{"formula": "BaSrNp2O6", "space_group": "Cmmm", "property": "relaxed structure and formation energy", "method": {"name": "r²SCAN+U (U = 1 eV on Np)", "program": "dft", "known_error": "On 18 oxides and halides of Np and Pu in our tests, each left out of the fit of its elements' energies, it missed measured formation enthalpies by 0.04 eV per atom on average, but, partly against estimated enthalpies, it put some halides 0.05 to 0.27 too low."}, "notes": ["A learned potential took the relaxation's first steps, and DFT finished it. No distortion of lower symmetry was looked for, except any that an order of spins or orbitals brings, so the crystal may be unstable against one.", "The values with spin–orbit coupling rest on a further run, with no atom moved and the spins started along c. All the others leave it out.", "The hull is built from a list of measured and predicted phases of these elements, in the same method. Most of those were relaxed by a learned potential and then loosely by DFT, which in a few left the potential's cell as it was.", "The energies of the metals with a U, and of O₂, F₂ and Cl₂, each have a shift that is fitted to measured formation enthalpies.", "A label such as O1 counts that element's sites, in the structure's order.", "The formation energy is relative to bcc Ba, fcc Sr (ferromagnetic in r²SCAN, unlike the real metal; the moments lower that metal by about 8 meV per Sr atom), Np's fitted energy and O₂'s fitted energy.", "Our list of phases has no other structure of this formula, so none was compared.", "The moments on neptunium are the spins alone, without the orbital moment, which opposes the spin and is usually as large or larger. The real moments on neptunium, and their order, may be quite different, or they may vanish.", "Neptunium has no stable isotope, so this crystal is radioactive.", "Its gap is called direct or indirect in the zone of the magnetic cell, which is twice as large as the crystal's primitive cell and folds its bands.", "The formation energy isn't corrected for spin–orbit coupling.", "In our tests on NpO₂ and PuO₂, the gap in r²SCAN+U was 0.9 to 1.4 eV too narrow (against the measured gaps in McCleskey et al., J. Appl. Phys. 113, 013515, 2013).", "With spin–orbit coupling a gap in r²SCAN+U is usually too narrow, so it needn't be nearer the real one than the gap without.", "r²SCAN+U can choose the wrong magnetic order, or give one to a crystal that really has none."], "caution": "Some of these results are doubtful; see the notes after them.", "structure": {"cell": {"a": 8.627, "b": 8.691, "c": 4.46}, "sites": [["Ba", "2a", 0, 0, 0], ["Sr", "2b", 0.5, 0, 0], ["Np", "4f", 0.25, 0.25, 0.5], ["O", "4e", 0.25, 0.25, 0], ["O", "4h", 0.3199, 0, 0.5], ["O", "4j", 0, 0.1853, 0.5]], "relaxed_in": "r²SCAN+U (U = 1 eV on Np)", "before_relaxation": {"source": "a calculated one, made by putting other elements into a structure from the Materials Project or the Crystallography Open Database and relaxing it with the learned potential PET-OMat", "space_group": "Cmmm", "cell": {"a": 8.622, "b": 8.685, "c": 4.442}, "sites": [["Ba", "2a", 0, 0, 0], ["Sr", "2b", 0.5, 0, 0], ["Np", "4f", 0.25, 0.25, 0.5], ["O", "4e", 0.25, 0.25, 0], ["O", "4h", 0.3145, 0, 0.5], ["O", "4j", 0, 0.192, 0.5]]}}, "values": {"formation_energy_eV_per_atom": -3.395, "energy_above_hull_meV_per_atom": 52, "band_gap_eV": 2.27, "gap_is_direct": false, "least_direct_gap_eV": 2.35, "density_g_per_cm3": 7.9, "volume_Å3_per_atom": 16.72, "magnetic_order": "antiferromagnetic", "kind_of_order_is_decided_in_this_method": true, "net_moment_μB_per_formula_unit": 0.0, "band_gap_with_spin_orbit_eV": 2.11, "dimensions_of_bonding": 3, "is_polar": false, "nearest_neighbours_Å": {"Np–O": 2.23, "Sr–O": 2.72, "Ba–O": 2.75}, "neighbours": {"Ba": "8 O (4 at 2.75 and 4 at 3.06 Å) [distorted BaO₈ cube; 4 more O at 3.55 Å]", "Sr": "8 O (4 at 2.72 and 4 at 3.06 Å) [distorted SrO₈ cube; 4 more O at 3.53 Å]", "Np": "6 O (4 at 2.23 and 2 at 2.25 Å) [NpO₆ octahedron]", "O1": "2 Np at 2.23 Å (180° apart), 2 Ba at 3.06 Å and 2 Sr at 3.06 Å", "O2": "2 Np at 2.25 Å (149° apart) and 2 Sr at 2.72 Å", "O3": "2 Np at 2.23 Å (151° apart) and 2 Ba at 2.75 Å"}, "shortest_distances_of_other_pairs_Å": {"Ba–Np": 3.79, "Sr–Np": 3.79}, "lowest_mixture_of_other_formulas": [{"formula": "BaNpO3", "space_group": "Pnma", "share_of_atoms": 0.5, "formation_energy_eV_per_atom": -3.444, "structure_is_by_analogy": true}, {"formula": "Sr2NpO4", "space_group": "Pbam", "share_of_atoms": 0.35, "formation_energy_eV_per_atom": -3.36, "structure_is_from": "OQMD"}, {"formula": "NpO2", "space_group": "Fm-3m", "share_of_atoms": 0.15, "formation_energy_eV_per_atom": -3.662, "structure_is_from": "the Materials Project"}], "energy_above_that_mixture_meV_per_atom": 52}, "notes_on_the_results": {"notes": ["Through its 8 O, Ba shares edges with 2 Ba, 4 Sr and 8 Np, and corners with 4 Ba. Through its 8 O, Sr shares edges with 4 Ba, 2 Sr and 8 Np, and corners with 4 Sr. Through its 6 O, Np shares edges with 4 Ba and 4 Sr, and corners with 6 Np (Np–O–Np 149 to 180°).", "Occupations of the f shells' natural orbitals, out of 1 for each spin, with U = 1 eV on Np: Np, majority 0.99 × 3, 0.14 × 3, 0.00 and minority 0.11 × 2, 0.10, 0.04 × 3, 0.00. These 5f orbitals are found without spin–orbit coupling, which would mix them, so the real states are combinations of them.", "The electrons with a U may settle in several states, and this is the lowest that a search found in this cell."]}, "run_times": {"relaxation_and_ground_state": ["r²SCAN+U single point, 16 runs: from 12 s (10 atoms, 48 k-points, light settings) to 78 s (10 atoms, 216 k-points, spin-polarised) on 4 vCPUs, summing to 9.0 min.", "r²SCAN+U single point (20 atoms, 108 k-points, spin-polarised): 35 s on 16 vCPUs (Intel Xeon).", "r²SCAN+U search for the lowest filling of the orbitals, 2 runs (spin-polarised, light settings): 28 s (20 atoms, 8 k-points) and 53 s (10 atoms, 16 k-points) on 4 vCPUs (Intel Xeon).", "r²SCAN+U relaxation (10 atoms, 54 k-points, spin-polarised, 7 steps): 73 s on 4 vCPUs (AMD EPYC).", "r²SCAN+U single point with band energies, 4 runs (20 atoms, spin-polarised): from 26 s (108 k-points, bands at 10 k-points) to 76 s (108 k-points, bands at 58 k-points) on 16 vCPUs (Intel Xeon), summing to 2.7 min.", "r²SCAN+U+SOC single point with band energies, 2 runs (20 atoms, 32 k-points): 4.2 min (bands at 12 k-points) and 12 min (with a search for the band edges over many further k-points) on 16 vCPUs (Intel Xeon).", "Together these used 6.0 vCPU-hours."]}}